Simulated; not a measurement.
{"formula": "Sr2IrPd3Ga4", "space_group": "P-4m2", "property": "orbital make-up of the electronic states", "method": {"name": "r²SCAN, with Löwdin's projections of the states", "program": "our DFT code", "known_error": "In our tests on 61 crystals, our DFT code and VASP agreed within 0.05 eV on a centre and 1 point on a share nine times in ten, but another choice of orbitals often changes a share by 10 to 60% of itself, and typically moves a centre by 0.1 eV, or by 0.3 for an early metal's d and 0.7 for a metal's p."}, "notes": ["Our DFT code projects the states on free atoms' orbitals, made orthogonal by Löwdin's method, and our own script averages over energy, so counts and shares are approximate.", "A shell's centre is the mean energy of the middle 80% of its filled states, over all its element's atoms, and its marks are the means around their 10% and 90% points. Its count includes its share of the bonds, so a formally empty shell has one too.", "Energies are from the Fermi level, and states are counted down to −12 eV, or −17 for Ga 4s and Ga 4p. A shell may have gaps between its marks, so its centre is a mean and needn't be a level. Weight in a distant band can pull a mark far out, and the centre too.", "Densities of states are of both spins, and are converged to about 5%, except beside narrow peaks and in dips. Those at the Fermi level are averaged over about 0.1 eV, so beside a steep edge they take in its tail.", "The rest of the states lies in shells that aren't named, such as most elements' outer s, or in no orbital, as between the atoms. Most metals' empty p shells aren't projected on, so their neighbours' counts and shares take in part of that weight.", "The empty d shell of Sr is projected on for the shares, and not for the counts.", "The d shell of Sr is wide enough to take in part of the neighbours' states, so its weight at the Fermi level can be too high.", "These states are calculated without spin–orbit coupling, which would split Ir 5d."], "values": {"filled_shells": {"Ir 5d": {"electrons_per_atom": 8.2, "centre_eV": -2.56, "lower_mark_eV": -4.6, "upper_mark_eV": -1.3}, "Pd 4d": {"electrons_per_atom": 9.3, "centre_eV": -3.51, "lower_mark_eV": -4.8, "upper_mark_eV": -2.3}, "Ga 4s": {"electrons_per_atom": 1.3, "centre_eV": -6.55, "lower_mark_eV": -8.5, "upper_mark_eV": -1.5}, "Ga 4p": {"electrons_per_atom": 2.2, "centre_eV": -2.93, "lower_mark_eV": -5.9, "upper_mark_eV": -0.4}}, "states_at_the_fermi_level_per_eV_per_atom": 0.41, "mean_states_per_eV_per_atom_in_ranges_from_the_fermi_level": {"−1.5 to 0 eV": 0.38, "−0.3 to 0 eV": 0.4, "0 to 0.3 eV": 0.45, "0 to 1.5 eV": 0.46}, "shares_at_the_fermi_level_percent": {"Ga 4p": 45, "Sr 4d": 18, "Pd 4d": 14, "Ir 5d": 9, "Ga 4s": 6, "the rest": 8}, "states_at_the_fermi_level_per_eV_per_atom_of_its_element": {"Sr 4d": 0.38, "Ir 5d": 0.36, "Pd 4d": 0.19, "Ga 4s": 0.061, "Ga 4p": 0.46}}, "structure": {"cell": {"a": 4.349, "c": 10.361}, "sites": [["Sr", "2g", 0, 0.5, 0.2446], ["Ir", "1a", 0, 0, 0], ["Pd", "1b", 0.5, 0.5, 0], ["Pd", "2g", 0, 0.5, 0.6302], ["Ga", "1c", 0.5, 0.5, 0.5], ["Ga", "1d", 0, 0, 0.5], ["Ga", "2g", 0, 0.5, 0.8788]], "relaxed_in": "r²SCAN", "starting_structure": "a calculated one from the Alexandria database"}, "ground_state": {"method": "r²SCAN", "program": "our DFT code", "energy_above_hull_meV_per_atom": 20, "magnetic_order": "none"}, "notes_on_the_results": {"notes": ["Within 1.5 eV of the Fermi level the density of states, per eV and atom and averaged over about 0.1 eV, is highest (0.58) at +0.40 eV. Within 1.5 eV of the Fermi level it is lowest (0.33) at −0.50 eV."]}, "run_times": {"this_property": ["Our DFT code, r²SCAN single point with density of states, 2 runs (10 atoms, 256 k-points, 1,575-point k-mesh for the density of states): 22 to 31 s each on 16 vCPUs (AMD EPYC).", "Of these, the runs added for the analysis of the shells (methods run: r²SCAN) used 5.9 vCPU-minutes.", "Of these, the runs added for the analysis of the Fermi level (methods run: r²SCAN) used 8.3 vCPU-minutes.", "A calculation may also rest on runs that weren't added for it."]}}